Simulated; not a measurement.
{"formula": "Na2SiO2(OH)2·5H2O", "space_group": "P2_1", "property": "spontaneous polarisation and its reversal", "method": {"name": "r²SCAN+rVV10, by the Berry phase along a path from a relaxed non-polar structure, at 0 K", "program": "The DFT code, with our own scripts for that structure, the path, the branch and the barrier", "known_error": "In our only test against measurement of a route that moves protons, the tilting of thiourea's molecules, the polarisation was 1.9 times the measured one, and in ice a route that passes them between molecules gave one opposite to the molecules' own dipoles."}, "notes": ["The polarisation by this route is the change from the reference, a non-polar structure halfway to the reversed crystal, on the one branch that the Berry phase follows over 8 points of a path from there to the crystal, which are interpolated and not relaxed. It is the charge that this route carries, and one that moves other atoms, or turns whole molecules, can give another size or the opposite sign.", "Protons move on this route. One that turns whole molecules or groups right over isn't tried, and may be far easier, with a polarisation of another size or the opposite sign.", "The reference was relaxed with its symmetry held, and is given with its own axes, origin and order of sites.", "Of four far references that were found, DFT was given only the nearest two.", "References were sought only in the crystal's primitive cell. An antipolar order that needs a larger cell wasn't tried, and could lie far lower, even below the crystal.", "The remaining notes are on the crystal's structure and ground state.", "The gap in r²SCAN+rVV10 is typically 20 to 30% too narrow, by our tests."], "caution": "Some of these results are doubtful; see the notes after them.", "structure": {"cell": {"a": 6.234, "b": 5.846, "c": 11.189, "beta": 101.89}, "sites": [["Na", "2a", 0.0754, 0, 0.1348], ["Na", "2a", 0.431, 0.0289, 0.3842], ["H", "2a", 0.0272, 0.2352, 0.6867], ["H", "2a", 0.0311, 0.4798, 0.6267], ["H", "2a", 0.0962, 0.4131, 0.2721], ["H", "2a", 0.1563, 0.7348, 0.498], ["H", "2a", 0.1876, 0.7992, 0.6366], ["H", "2a", 0.2912, 0.2797, 0.0075], ["H", "2a", 0.3038, 0.414, 0.2076], ["H", "2a", 0.3168, 0.6562, 0.9935], ["H", "2a", 0.3381, 0.1132, 0.6334], ["H", "2a", 0.4297, 0.5452, 0.3758], ["H", "2a", 0.4292, 0.5284, 0.8456], ["H", "2a", 0.462, 0.7873, 0.1605], ["Si", "2a", 0.2913, 0.9841, 0.8729], ["O", "2a", 0.067, 0.8708, 0.343], ["O", "2a", 0.166, 0.0088, 0.7329], ["O", "2a", 0.1856, 0.1815, 0.9531], ["O", "2a", 0.2011, 0.6707, 0.5801], ["O", "2a", 0.2285, 0.7265, 0.9163], ["O", "2a", 0.2438, 0.3479, 0.2755], ["O", "2a", 0.4486, 0.1426, 0.5841], ["O", "2a", 0.4543, 0.9496, 0.1835], ["O", "2a", 0.4457, 0.5133, 0.1023]], "relaxed_in": "r²SCAN+rVV10", "starting_structure": "a measured one from the Crystallography Open Database"}, "values": {"spontaneous_polarisation_μC_per_cm2": null, "switching_barrier_upper_bound_meV_per_atom": 201, "polar_well_depth_upper_bound_meV_per_atom": 62.9, "ideal_switching_field_upper_bound_MV_per_cm": null, "polarisation_by_this_route_μC_per_cm2": 14.4, "its_components_along_the_axes_μC_per_cm2": {"b": 14.4}, "quanta_between_branches_μC_per_cm2": {"b": 23.5}, "shifts_along_the_polarisation_Å": {"Na1": 0.38, "Na2": 0.55, "H1": -0.49, "H2": -0.41, "H3": -0.13, "H4": 0.29, "H5": 0.09, "H6": 0.21, "H7": -0.12, "H8": 0.18, "H9": 0.17, "H10": 0.65, "H11": -0.14, "H12": -0.17, "Si": 0.29, "O1": -0.37, "O2": 0.43, "O3": 0.24, "O4": -0.08, "O5": -0.01, "O6": -0.51, "O7": -0.25, "O8": 0.09, "O9": 0.46}, "reference_band_gap_eV": 4.42, "reference_energy_above_the_crystal_meV_per_atom": 62.9, "reference_structure": {"space_group": "P2_1/m", "cell": {"a": 5.568, "b": 6.388, "c": 11.686, "beta": 102.06}, "sites": [["Na", "2e", 0.0684, 0.25, 0.6164], ["Na", "2e", 0.4415, 0.25, 0.9237], ["H", "2a", 0, 0, 0], ["H", "2e", 0.0344, 0.25, 0.2282], ["H", "2e", 0.6064, 0.25, 0.1587], ["H", "2e", 0.6926, 0.25, 0.2967], ["H", "4f", 0.0485, 0.6348, 0.1487], ["H", "4f", 0.2349, 0.1, 0.1077], ["H", "4f", 0.2881, 0.5594, 0.5003], ["H", "4f", 0.4077, 0.6321, 0.2881], ["Si", "2e", 0.3147, 0.25, 0.3933], ["O", "2e", 0.0103, 0.25, 0.8091], ["O", "2e", 0.2178, 0.25, 0.25], ["O", "2e", 0.4819, 0.25, 0.7079], ["O", "2e", 0.608, 0.25, 0.4217], ["O", "2e", 0.7492, 0.25, 0.221], ["O", "4f", 0.1945, 0.0436, 0.4418], ["O", "4f", 0.2197, 0.5001, 0.0447]]}}, "ground_state": {"method": "r²SCAN+rVV10", "program": "dft", "energy_above_hull_meV_per_atom": 0, "magnetic_order": "none"}, "notes_on_the_results": {"notes": ["The polarisation is given as this route's and not as the crystal's, since the route carries so little charge for its barrier that a field is unlikely to drive it.", "The shifts of the crystal's sites run from the reference to the crystal, and are measured from the mean of the O atoms. The largest shift in any direction is 1.43 Å, of O.", "The path has a hump, 38% of the way from the crystal to the reference. It may be far smaller or absent on a better path, and another route could be easier. Without the hump, the barrier would be the reference's own height.", "No switching field is given, since the polarisation, as interpolated over 4 even steps, grows only slowly along part of the path, or falls there.", "The path has a gap at every point that was calculated.", "The search went on to far references, which take a large shear, or a shift of over 1.2 Å for some atom or 0.56 Å as a root mean square, but any that DFT was given couldn't be relaxed, or changed too far as it relaxed.", "The remaining notes are on the crystal's structure and ground state.", "Its volume ends 6% smaller than in the measured structure from which it began. The calculation leaves out thermal and zero-point expansion."]}, "run_times": {"this_property": ["r²SCAN+rVV10 relaxation, 9 runs (48 atoms): from 8 s (24 k-points, 2 steps) to 53 s (20 k-points, 29 steps) on 16 vCPUs (AMD EPYC), summing to 3.9 min.", "r²SCAN+rVV10 single point with band energies, 2 runs (48 atoms, 24 k-points): 9 s (bands at 20 k-points) and 11 s (bands at 85 k-points) on 16 vCPUs (AMD EPYC).", "r²SCAN+rVV10 single point with Berry-phase polarisation, 8 runs (48 atoms, 75 k-points): 11 to 18 s each on 16 vCPUs (AMD EPYC), summing to 2.0 min.", "The learned potential PET-OMat, screening of polarisation-switching paths (48 atoms, 4 paths): 2.0 min on 4 vCPUs (AMD EPYC).", "Together these used 1.8 vCPU-hours."]}}